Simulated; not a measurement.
{"molecule": "Ta(SiMe3)F4", "what": "The cross section and rate for the ionisation of tetrafluoro(trimethylsilyl)tantalum by electrons, with its polarisability, in the gas", "formula": "C3H9F4SiTa", "ligands": {"SiMe3": "trimethylsilyl"}, "about": "Each species is calculated as one molecule in vacuum, in its lowest form found. Molecules are chosen to fill series, and some have never been made.", "series": ["The ions of TaF4X, in the gas"], "method": {"structure": "The lowest form found of the neutral, a singlet, from starts that the learned potential OrbMol-v2 proposed. It was relaxed in ωB97X-D3(BJ), in PySCF.", "cross_section": "The binary-encounter-Bethe (BEB) model of Kim and Rudd (Phys. Rev. A 50, 3954), a formula with no fitted constant, on the binding and kinetic energies of Hartree–Fock orbitals from PySCF 2.15.1. Those are in def2-TZVP. The level with the largest share (98%) of the orbital that ωB97X-D3(BJ)'s ion lacks is moved to ωB97M-V's vertical ionisation energy, as is any that lies above that, and the others keep Hartree–Fock's energies, which are often too deep. The rates depend strongly on those levels, so they're rougher than the peak. It's the total over all the ions that a collision gives, but leaves out excitation followed by autoionisation. Orbitals of like energies are listed together. Atoms beyond Ne have that basis uncontracted, and SBKJC core potentials, after Huo and Kim (Chem. Phys. Lett. 319, 576). Ionisation from those cores is left out.", "on_G₀W₀'s_levels": "The same sum, on ωB97X-D3(BJ)'s orbitals in that basis, with their binding energies from PySCF's G₀W₀ (density-fitted, by analytic continuation), and with no level moved. Each estimates a band of the photoelectron spectrum, without spin–orbit coupling, though beyond about 20 eV a real band often breaks up into satellites. Levels that DFT puts deeper than 40 eV only keep DFT's energies, and are marked so. A level's make-up is Löwdin's, in the free atoms' orbitals.", "dipole_and_polarisability": "ωB97M-V without its VV10 term, in PySCF, with all electrons in x2c-TZVPPall and diffuse functions. The polarisability is the electronic part alone, from the dipole in small static fields."}, "checks_against_measurements": ["On 1 measured peak cross section of a transition metal's compound, BEB on Hartree–Fock's levels is off by 0.30 Å² (2.0%), but that is too few to judge. BEB on G₀W₀'s levels is off by 9.7%.", "The rates, and the cross sections away from the peak, aren't checked.", "On 23 measured first photoelectron bands of transition metals' compounds (mostly closed shells), G₀W₀ is off by a mean of 0.25 eV (2.6%) and at most 0.7 eV, which passes the limit of 5% that was set beforehand. Their deeper levels aren't checked.", "On 16 measured polarisabilities (of hydrides, halides, three metallocenes and OsO4), ωB97M-V is off by a mean of 0.31 Å³ (3.6%), which passes the limit of 6% that was set beforehand, as do its trends. It had no case like this one, so this counts as unchecked."], "vertical_ionisation_energy_eV": {"ωB97M-V": 9.57, "PBE0-D3(BJ)": 9.39, "r²SCAN-D4": 9.2, "B2GP-PLYP-D3(BJ)": 9.53}, "Hartree–Fock_orbitals_[binding_eV,kinetic_eV,electrons]": [[10.5, 29.7, 2, "moved to the ionisation energy"], [12.3, 28.3, 4], [15.0, 26.9, 4], [15.2, 26.2, 2], [15.7, 25.5, 6], [17.1, 87.9, 4], [17.2, 53.3, 2], [17.6, 83.0, 4], [17.9, 83.5, 2], [18.0, 56.8, 2], [18.1, 67.4, 2], [18.6, 77.1, 4], [19.4, 72.0, 2], [19.7, 79.4, 2], [20.1, 78.8, 2], [25.5, 33.0, 4], [26.8, 28.2, 2], [41.7, 107.2, 4], [42.9, 104.4, 4], [53.2, 47.8, 6], [91.8, 36.1, 2], [305.3, 435.9, 6], [715.5, 1013.4, 8]], "BEB_cross_section_Å²": {"10 eV": 0.0642, "12 eV": 0.38, "15 eV": 1.28, "20 eV": 4.4, "30 eV": 10.4, "50 eV": 16.0, "70 eV": 17.7, "100 eV": 18.0, "200 eV": 15.2, "500 eV": 9.41, "1000 eV": 5.84}, "its_peak": {"eV": 88, "Å²": 18.1}, "BEB_rate_coefficient_for_Maxwellian_electrons_m³_per_s": {"kT = 2 eV": {"value": 2.4e-16, "with_the_methods'_highest_and_lowest_ionisation_energies": [2.4e-16, 2.9e-16]}, "kT = 3 eV": {"value": 2.2e-15, "with_the_methods'_highest_and_lowest_ionisation_energies": [2.2e-15, 2.4e-15]}, "kT = 5 eV": {"value": 1.6e-14, "with_the_methods'_highest_and_lowest_ionisation_energies": [1.6e-14, 1.7e-14]}, "kT = 10 eV": {"value": 1e-13, "with_the_methods'_highest_and_lowest_ionisation_energies": [1e-13, 1e-13]}}, "on_G₀W₀'s_levels": {"G₀W₀_levels_[binding_eV,kinetic_eV,electrons,make-up]": [[9.6, 31.1, 2, "29% Ta 5d, 28% Si 3p"], [11.4, 29.1, 4, "68% C 2p"], [13.9, 28.1, 2, "58% C 2p, 39% H 1s"], [14.2, 31.5, 4, "55% C 2p, 35% H 1s"], [14.5, 51.6, 2, "43% F 2p, 34% C 2p"], [14.5, 83.5, 2, "89% F 2p"], [14.7, 35.3, 2, "50% C 2p, 28% H 1s"], [14.8, 61.9, 2, "57% F 2p, 25% C 2p"], [14.9, 55.0, 2, "46% F 2p, 31% C 2p"], [15.0, 84.5, 2, "97% F 2p"], [15.2, 51.7, 2, "47% F 2p, 30% C 2p"], [15.2, 75.6, 2, "82% F 2p"], [15.5, 81.2, 4, "93% F 2p"], [16.0, 71.1, 2, "80% F 2p"], [16.2, 25.2, 2, "43% C 2p, 24% Si 3s"], [16.2, 78.3, 2, "83% F 2p"], [16.8, 69.6, 2, "78% F 2p, 21% Ta 5d"], [17.0, 78.3, 2, "85% F 2p"], [17.3, 79.2, 2, "81% F 2p"], [22.4, 33.9, 4, "52% C 2s, 37% H 1s"], [23.3, 28.2, 2, "49% C 2s, 32% H 1s"], [35.7, 109.8, 4, "94% F 2s"], [36.5, 105.4, 4, "85% F 2s"], [47.8, 46.8, 6, "95% Ta 5p", "DFT's"], [82.1, 36.5, 2, "98% Ta 5s", "DFT's"], [279.3, 435.5, 6, "99% C 1s", "DFT's"], [673.9, 1012.9, 8, "100% F 1s", "DFT's"]], "BEB_cross_section_Å²": {"10 eV": 0.0538, "12 eV": 0.47, "15 eV": 1.72, "20 eV": 6.12, "30 eV": 13.0, "50 eV": 19.0, "70 eV": 20.8, "100 eV": 20.9, "200 eV": 17.5, "500 eV": 10.7, "1000 eV": 6.64}, "its_peak": {"eV": 86, "Å²": 21.1}, "BEB_rate_coefficient_for_Maxwellian_electrons_m³_per_s": {"kT = 2 eV": 3.1e-16, "kT = 3 eV": 2.9e-15, "kT = 5 eV": 2.2e-14, "kT = 10 eV": 1.3e-13}, "agreement": "Its first level, at 9.62 eV, is 1% above ωB97M-V's vertical ionisation energy without its spin–orbit shift. Its peak is 17% above that on Hartree–Fock's levels, and its rate at kT = 3 eV is 32% above theirs."}, "in_ωB97M-V": {"dipole_moment_D": 2.2, "mean_polarisability_Å³": 16.3}, "atoms_in_ωB97X-D3(BJ)_Å": "Ta 0.000 0.000 0.000; C 1.778 1.603 -2.690; Si 0.276 2.014 -1.647; C -1.249 2.232 -2.705; C 0.589 3.521 -0.581; H 2.664 1.442 -2.058; H 1.995 2.436 -3.380; H 1.616 0.697 -3.294; H -2.137 2.427 -2.084; H -1.118 3.081 -3.396; H -1.450 1.328 -3.301; H 0.766 4.403 -1.218; H 1.473 3.373 0.058; H -0.272 3.742 0.070; F 0.714 -1.558 -0.738; F -0.804 0.549 1.592; F -1.673 -0.341 -0.795; F 1.702 0.542 0.608", "run_times": ["ωB97X-D3(BJ) relaxations of a neutral species, with its vibrations, and its single points in four functionals and with spin–orbit coupling, and its ions at that structure, its Hartree–Fock orbitals and its dipole in small fields, in PySCF (18 atoms): 1,212 s on 16 vCPUs (AMD EPYC).", "ωB97X-D3(BJ) single points of a neutral and its cation, with the neutral's Hartree–Fock orbitals and G0W0 levels, in PySCF (18 atoms): 186 s on 16 vCPUs (Intel Xeon)."]}